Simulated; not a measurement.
{"material": "amorphous SiO₂/largely crystalline HfO₂ with an oxide layer of 75% Na and 25% Sn", "family": "dipole layers between amorphous silica and largely crystalline hafnia", "design": {"dopant": "Sn", "codopant": "Na", "share": 75}, "added_cations_1e14_per_cm2": {"Na": 5.44, "Sn": 1.81}, "method": "Learned potentials made this structure. NEP89 quenched the two films, and PET-MAD relaxed them, and then, with every mass set to 25 u, melted the middle of the stack at 5000 K, held it at 3200 K for 4.5 ps, cooled it to 1400 K in 9 ps and then to 100 K, and relaxed it. r²SCAN at 500 eV (PAW, Γ point, dipole correction) then relaxed it for up to 12 steps, towards 0.12 eV/Å. Atoms tagged 0 stayed where the potentials put them, and those tagged 2 moved as one body. The undoped stacks' and crystalline oxides' values were calculated beforehand in the DFT code, with the same PAW files. A threshold shift is the vacuum step of a blank, which is the same stack with a layer of HfO₂, less this stack's.", "check_against_measurements": "This method missed its check: for six elements, differences between mean shifts were 0.32 V off, where 0.25 was allowed and predicting no change gives 0.44. That supports a large change's direction, and not its size. The other quantities are unchecked. No measured shift was compared for Na. No measured shift was compared for Sn.", "limits": "There is no silicon channel, gate metal or fixed charge, and the layer was put at the interface by hand. The potentials have no explicit long-range electrostatics. PET-MAD's energies favour large dipoles more than r²SCAN's do, so it probably exaggerates differences between layers. The slab's free faces can set its gap. The melt's height is fixed by an assumed volume for each oxide, which the added thickness mostly repeats.", "note": "This is one small glass. Its step scatters from glass to glass by 0.6 to 1.2 V, depending on the layer, so only the mean of many is a prediction. A state's shares are as the DFT code divides it among the atoms, and another division would give other shares.", "zero_of_the_shifts": "The blank only adds HfO₂ to HfO₂, which should shift nothing, yet its vacuum step lies 0.26 ± 0.05 V from that of the stack with no layer, for an unknown cause. So the zero of these shifts is unsure by about that much, and those from the blank were mostly more negative than the measured ones.", "threshold_shift_of_all_cells_V": {"mean": -1.238, "standard_error": 0.077, "cells": 121, "mean_from_the_stack_with_no_layer": -0.966}, "r2SCAN": {"vacuum_step_hafnia_less_silica_eV": 1.376, "slab_gap_eV": 2.722, "highest_filled_state_shares": {"O": 0.95, "Si": 0.0, "Hf": 0.05, "Na": 0.0, "Sn": 0.0}, "lowest_empty_state_shares": {"O": 0.67, "Si": 0.23, "Hf": 0.0, "Na": 0.06, "Sn": 0.03}, "threshold_shift_V": -2.869, "largest_force_left_eV_per_angstrom": 0.07, "dopants": {"Na": {"effective_coordination_number": 4.33, "oxygen_bond_angstrom": 2.397, "share_of_its_oxygens_on_Si": 0.56, "share_of_its_oxygens_on_Hf": 0.63}, "Sn": {"effective_coordination_number": 4.83, "oxygen_bond_angstrom": 2.007, "share_of_its_oxygens_on_Si": 0.6, "share_of_its_oxygens_on_Hf": 0.4}}, "Si_O_Si_bridges": 42, "oxygens_on_one_Si": 12, "O_O_bonds": 0}, "HSE06_on_that_structure": {"vacuum_step_hafnia_less_silica_eV": 1.356, "slab_gap_eV": 3.688}, "structure_from_the_learned_potentials": {"cell_angstrom": [10.5, 10.5, 28.0], "elements": "O Si Si O O Si Si O O Si O O Si O O O O O Si O O O O O O O O O Si O O Si O O O Si Si O O O Si O O O Si O O Si O O Si Si Si O Si O O O O Si O O Si Si Si O Si Si O O O O Hf Hf O Hf Hf O O O Hf Hf O O O O O O O O O O Hf O O O Hf Hf Hf O O O O O O Hf O Hf O O O O O O O O O Hf Hf Hf O O O Hf O O O Hf O O Hf Hf Hf O O Hf O O Hf O O Hf O Hf Na Na Na Na O O O O Sn Na O O Na Sn O", "tags": "100010111110100100110000101010101110111100001000010111000110101000100110121112112212122212122221121221112221121211222221211111121211212222111122111111111111111", "positions_angstrom": [[10.477, 0.248, 9.761], [2.773, 7.508, 6.025], [5.548, 6.995, 6.829], [3.584, 1.217, 7.77], [2.419, 1.238, 10.131], [3.217, 6.475, 8.536], [10.37, 4.495, 10.406], [0.433, 2.983, 10.246], [4.687, 10.326, 9.746], [6.089, 10.308, 10.571], [7.604, 2.577, 9.22], [2.497, 7.604, 7.625], [2.203, 8.496, 13.773], [8.548, 8.969, 5.867], [0.393, 4.509, 6.604], [7.533, 2.704, 12.736], [6.854, 7.806, 7.341], [10.115, 5.268, 8.967], [3.836, 1.183, 9.357], [6.496, 8.918, 11.318], [9.142, 8.653, 8.438], [6.147, 5.694, 6.068], [2.276, 0.732, 5.638], [8.913, 0.657, 7.405], [0.775, 5.694, 11.13], [10.33, 0.14, 5.26], [0.665, 1.156, 12.176], [8.212, 4.478, 7.311], [0.863, 1.384, 10.626], [4.796, 1.503, 5.488], [8.991, 4.495, 11.274], [2.027, 4.667, 6.558], [2.931, 6.761, 10.079], [4.861, 9.755, 16.822], [4.804, 2.424, 9.776], [0.05, 9.358, 8.858], [6.098, 3.3, 9.387], [2.412, 7.331, 14.871], [6.072, 1.115, 14.415], [7.967, 10.495, 12.888], [6.69, 4.342, 6.768], [7.545, 0.778, 5.144], [4.416, 7.71, 5.873], [2.776, 3.269, 6.148], [6.876, 1.216, 13.019], [5.593, 3.934, 7.911], [2.401, 5.958, 5.59], [9.656, 5.201, 7.42], [9.346, 6.672, 6.809], [9.932, 6.142, 14.635], [8.824, 0.057, 5.872], [2.441, 3.154, 15.16], [7.529, 8.943, 12.625], [0.67, 8.179, 9.902], [1.202, 10.078, 5.965], [2.55, 5.073, 8.046], [4.798, 6.534, 8.19], [8.734, 7.877, 12.401], [3.3, 7.315, 17.945], [6.364, 1.635, 5.901], [6.444, 4.238, 10.689], [6.475, 1.238, 7.483], [7.527, 4.149, 11.943], [3.366, 1.736, 6.255], [7.773, 1.135, 8.467], [0.888, 9.844, 7.556], [1.559, 7.152, 10.857], [8.456, 7.984, 7.133], [6.737, 3.186, 5.656], [3.582, 9.418, 13.794], [7.385, 0.043, 9.592], [1.851, 8.677, 5.372], [4.511, 3.331, 18.727], [4.51, 2.198, 22.43], [5.914, 0.941, 11.723], [7.897, 3.391, 18.666], [9.7, 0.088, 17.226], [2.758, 1.049, 22.854], [4.576, 1.68, 17.144], [6.78, 8.251, 13.885], [2.756, 10.115, 21.327], [6.262, 10.114, 21.325], [1.038, 2.794, 14.402], [4.509, 3.451, 20.848], [6.221, 7.442, 18.49], [6.261, 8.741, 22.795], [9.76, 8.74, 22.806], [8.02, 8.703, 20.844], [2.196, 3.042, 16.779], [2.757, 6.302, 22.855], [2.813, 2.271, 19.151], [4.509, 0.726, 21.039], [9.757, 4.86, 21.331], [8.009, 5.978, 21.035], [6.26, 1.049, 22.853], [1.1, 5.63, 17.172], [8.045, 8.474, 18.783], [4.509, 7.448, 22.427], [10.049, 6.83, 16.62], [1.001, 8.702, 20.844], [8.012, 3.453, 20.846], [10.484, 8.731, 16.75], [8.238, 1.68, 17.574], [9.72, 0.863, 15.342], [1.008, 0.729, 21.038], [2.756, 4.862, 21.333], [4.508, 5.976, 21.04], [6.4, 0.668, 17.676], [9.18, 6.922, 18.429], [6.261, 3.49, 22.801], [2.258, 0.362, 15.76], [8.011, 0.729, 21.035], [2.046, 7.666, 12.301], [0.599, 1.414, 17.997], [1.008, 3.451, 20.851], [2.755, 8.741, 22.795], [6.259, 6.3, 22.854], [8.011, 2.196, 22.429], [6.259, 4.862, 21.33], [3.173, 6.059, 16.369], [4.51, 8.701, 20.844], [4.563, 4.627, 17.193], [2.76, 4.747, 19.238], [4.222, 0.32, 15.131], [7.908, 6.746, 16.099], [2.951, 9.946, 19.063], [2.872, 4.669, 14.839], [8.011, 7.448, 22.426], [6.297, 4.723, 19.16], [9.755, 3.488, 22.805], [1.238, 3.648, 18.574], [2.515, 0.908, 17.752], [1.006, 7.449, 22.428], [5.072, 6.545, 15.792], [9.756, 6.297, 22.856], [9.759, 10.11, 21.329], [9.759, 1.045, 22.856], [1.007, 5.977, 21.04], [6.316, 5.861, 17.203], [3.626, 2.193, 14.575], [6.223, 9.937, 19.221], [4.514, 8.658, 18.6], [2.759, 3.491, 22.806], [1.008, 2.195, 22.433], [5.442, 3.433, 15.284], [8.772, 7.16, 10.344], [1.24, 5.512, 13.566], [4.792, 7.368, 13.795], [7.185, 5.269, 13.059], [7.463, 4.191, 16.858], [7.804, 9.686, 17.158], [6.212, 2.178, 19.021], [8.14, 6.725, 14.098], [9.195, 3.062, 15.59], [9.518, 9.864, 19.194], [9.797, 4.126, 19.019], [1.273, 7.384, 19.062], [0.762, 0.796, 14.17], [0.872, 9.366, 13.824]]}, "structure_after_r2SCAN": {"cell_angstrom": [10.5, 10.5, 28.0], "elements": "O Si Si O O Si Si O O Si O O Si O O O O O Si O O O O O O O O O Si O O Si O O O Si Si O O O Si O O O Si O O Si O O Si Si Si O Si O O O O Si O O Si Si Si O Si Si O O O O Hf Hf O Hf Hf O O O Hf Hf O O O O O O O O O O Hf O O O Hf Hf Hf O O O O O O Hf O Hf O O O O O O O O O Hf Hf Hf O O O Hf O O O Hf O O Hf Hf Hf O O Hf O O Hf O O Hf O Hf Na Na Na Na O O O O Sn Na O O Na Sn O", "tags": "100010111110100100110000101010101110111100001000010111000110101000100110121112112212122212122221121221112221121211222221211111121211212222111122111111111111111", "positions_angstrom": [[10.45, 0.266, 9.69], [2.773, 7.508, 6.025], [5.548, 6.995, 6.829], [3.584, 1.217, 7.77], [2.405, 1.229, 10.086], [3.217, 6.475, 8.536], [10.37, 4.481, 10.387], [0.441, 3.003, 10.08], [4.669, 10.295, 9.695], [6.068, 10.259, 10.528], [7.612, 2.582, 9.193], [2.497, 7.604, 7.625], [2.086, 8.593, 13.675], [8.548, 8.969, 5.867], [0.393, 4.509, 6.604], [7.565, 2.608, 12.58], [6.854, 7.806, 7.341], [10.115, 5.268, 8.967], [3.835, 1.165, 9.356], [6.482, 8.83, 11.167], [9.142, 8.653, 8.438], [6.147, 5.694, 6.068], [2.276, 0.732, 5.638], [8.913, 0.657, 7.405], [0.767, 5.684, 11.089], [10.33, 0.14, 5.26], [0.539, 1.271, 12.03], [8.212, 4.478, 7.311], [0.837, 1.422, 10.515], [4.796, 1.503, 5.488], [8.99, 4.464, 11.241], [2.027, 4.667, 6.558], [2.927, 6.752, 10.069], [4.785, 9.83, 16.488], [4.814, 2.396, 9.765], [0.05, 9.358, 8.858], [6.096, 3.284, 9.376], [2.167, 7.446, 14.798], [6.1, 1.134, 14.353], [7.942, 10.396, 12.773], [6.69, 4.342, 6.768], [7.545, 0.778, 5.144], [4.416, 7.71, 5.873], [2.776, 3.269, 6.148], [6.902, 1.146, 12.961], [5.593, 3.934, 7.911], [2.401, 5.958, 5.59], [9.656, 5.201, 7.42], [9.346, 6.672, 6.809], [9.743, 5.98, 14.526], [8.824, 0.057, 5.872], [2.439, 3.297, 14.822], [7.488, 8.853, 12.504], [0.68, 8.174, 9.854], [1.202, 10.078, 5.965], [2.55, 5.073, 8.046], [4.798, 6.534, 8.19], [8.684, 7.778, 12.318], [3.236, 7.42, 17.66], [6.364, 1.635, 5.901], [6.444, 4.244, 10.641], [6.475, 1.238, 7.483], [7.521, 4.087, 11.896], [3.366, 1.736, 6.255], [7.773, 1.135, 8.467], [0.888, 9.844, 7.556], [1.541, 7.144, 10.828], [8.456, 7.984, 7.133], [6.737, 3.186, 5.656], [3.496, 9.444, 13.618], [7.373, 0.043, 9.568], [1.851, 8.677, 5.372], [4.368, 3.434, 18.385], [4.398, 2.388, 22.045], [5.872, 0.852, 11.707], [7.778, 3.524, 18.291], [9.554, 0.26, 16.876], [2.646, 1.24, 22.469], [4.397, 1.734, 16.793], [6.65, 8.173, 13.698], [2.644, 10.305, 20.942], [6.15, 10.304, 20.94], [1.018, 2.935, 14.101], [4.397, 3.641, 20.463], [6.138, 7.583, 18.209], [6.149, 8.931, 22.41], [9.648, 8.93, 22.421], [7.908, 8.893, 20.458], [2.178, 3.216, 16.441], [2.645, 6.492, 22.47], [2.674, 2.398, 18.834], [4.397, 0.916, 20.654], [9.645, 5.05, 20.946], [7.897, 6.169, 20.65], [6.148, 1.239, 22.468], [1.004, 5.7, 16.892], [7.95, 8.622, 18.42], [4.397, 7.638, 22.042], [9.996, 6.978, 16.393], [0.889, 8.892, 20.458], [7.9, 3.643, 20.461], [10.374, 8.902, 16.385], [8.122, 1.833, 17.198], [9.545, 1.069, 14.982], [0.896, 0.92, 20.653], [2.644, 5.052, 20.948], [4.396, 6.166, 20.655], [6.294, 0.803, 17.27], [9.242, 7.15, 18.215], [6.149, 3.68, 22.416], [2.148, 0.485, 15.447], [7.899, 0.919, 20.65], [2.002, 7.668, 12.248], [0.459, 1.64, 17.578], [0.896, 3.641, 20.466], [2.643, 8.932, 22.41], [6.147, 6.491, 22.469], [7.899, 2.386, 22.044], [6.147, 5.053, 20.945], [3.073, 6.1, 16.168], [4.398, 8.891, 20.458], [4.501, 4.69, 16.835], [2.689, 4.888, 18.832], [4.134, 0.427, 14.886], [7.845, 6.971, 15.992], [2.823, 10.07, 18.687], [2.877, 4.811, 14.486], [7.899, 7.638, 22.041], [6.186, 4.867, 18.791], [9.643, 3.678, 22.42], [1.108, 3.812, 18.216], [2.372, 1.061, 17.45], [0.894, 7.64, 22.043], [4.959, 6.668, 15.516], [9.644, 6.487, 22.47], [9.647, 10.3, 20.944], [9.647, 1.235, 22.471], [0.895, 6.167, 20.654], [6.187, 5.994, 16.939], [3.601, 2.3, 14.239], [6.129, 10.104, 18.835], [4.432, 8.8, 18.28], [2.647, 3.681, 22.421], [0.896, 2.386, 22.048], [5.426, 3.593, 14.948], [8.734, 7.054, 10.292], [1.098, 5.599, 13.471], [4.619, 7.361, 13.487], [7.103, 5.154, 13.021], [7.368, 4.37, 16.488], [7.699, 9.827, 16.781], [6.085, 2.319, 18.605], [7.989, 6.668, 14.024], [9.255, 3.355, 15.308], [9.4, 10.062, 18.805], [9.662, 4.271, 18.607], [1.194, 7.637, 18.716], [0.682, 0.924, 13.987], [0.788, 9.501, 13.544]]}, "run_times": ["melt and quench of 2 cells with the learned potential PET-MAD, 64 runs (159 atoms): 3,221 to 5,228 s each on 4 vCPUs (AMD EPYC, Intel Xeon).", "r²SCAN relaxation, 124 runs (159 atoms): 97 to 925 s each on 16 vCPUs (AMD EPYC, Intel Xeon).", "HSE06 single point, 4 runs (159 atoms): 355 to 766 s each on 16 vCPUs (AMD EPYC, Intel Xeon)."]}